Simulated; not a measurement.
{"film": "Rh", "face": "Rh(111)", "precursor": "Rh(C2H4)2Cp", "co_reactants": ["H2"], "abbreviations": {"CpH": "cyclopentadiene, C5H6", "Cp": "cyclopentadienyl, C5H5"}, "about": "A calculated cycle of thermal atomic layer deposition (ALD), in growth on one face of the film itself, so it says nothing of nucleation on another material. Its values are calculated, and use a measurement only where they say so. The precursor and the process may never have been tried, and volatility wasn't calculated. * marks an adsorbed species, (g) a gas and (s) a solid. Formulas show which atoms are joined, and no multiple bonds.", "caveat": "In rev-vdW-DF2's tests of this slab with Cl, CO and an adatom, a finer k-mesh than the energies' moved an energy of adsorption by up to 0.01 eV (0.6%), a wider cell (where the site was the same) by 0.04 eV (2.1%), and more held layers by 0.06 eV (3.0%), where the percentages are of those energies' mean size. The clean slab has no moment in rev-vdW-DF2, but r²SCAN+rVV10 has a magnetic state that is 3 meV an atom lower, which isn't used.", "series": ["Thermal ALD on Rh(111) with H2, in which the metal's precursor changes", "Thermal ALD on Rh(111) from Rh(C2H4)2Cp, in which the co-reactant changes", "Thermal ALD from Rh(C2H4)2Cp and H2, in which the film or its face changes"], "conditions": "Rh(C2H4)2Cp at 10 Pa for 2 s, then H2 at 100 Pa for 10 s, each followed by 5 s in vacuum.", "method": {"slab": "The slab was cut from the crystal at rev-vdW-DF2's lattice (a = 3.811 Å), and is 6.6 Å thick, with its lowest 50% of atoms held.", "dft": "Plane-wave PAW DFT in our DFT code. Each adsorbed fragment and each step was calculated alone on a slab about 11 to 14 Å wide. Learned potentials proposed poses and paths, and rev-vdW-DF2 gave the structures and the adsorbates' harmonic vibrations. r²SCAN+rVV10, optB88-vdW and RPBE are single points on those. optB88-vdW is close kin to rev-vdW-DF2, so their agreement shows little. RPBE has no dispersion, and can leave a molecule unbound on those structures, which acts as a false barrier to its landing, so its kinetics means little for bulky precursors.", "network": "The steps were listed by rule: the loss of each ligand, the scissions of small fragments, chosen transfers of H and of ligands, and the ways to volatile products. A step outside that list may be faster. A metal complex or silane that any of our cycles doses is taken only in the pose in which it lands, even where a step makes it on the face. Some have a form that is lower by 0.2 to about 2 eV, so such a step can be far too slow. A larger ligand breaks down only by the one or two routes that a rough search with the learned potential PET-MAD found easiest, and takes H in one order. That choice matters: for one Ru precursor, adding other cycles' carbon fragments cut the growth 7 to 600 times, and the precursor's own deposition thousands of times.", "rates": "Harmonic transition-state theory, on the adsorbates' own modes less a saddle's lowest, with those under 50 cm⁻¹ raised to that, and ideal gases with their full entropy. There's no tunnelling, and equivalent paths count once. Diffusion and a molecule's landing in its adsorbed state are assumed to have no barrier. An atom joins or leaves a solid, with no barrier, as a bare adatom. On a flat face a lone one usually lies well above the solid, so the last ligand may leave more easily at a real step or island. A metal atom can also do so with one of the face's O, as at a kink, and in a further run with one halogen. Either can give etching, which may or may not be real. Where DFT's layers of a compound film's own elements, or of Al or Zn, gather into islands, atoms also pass straight between those and the solids, which can speed etching as well as growth, though a step's values are a lone adatom's. Other atoms first have to leave theirs.", "simulation": "Our own mean-field rate equations, with 15 sites a nm² and nothing fitted to measurements, ran from the clean face for up to 100 cycles. Residues can go on building up for thousands, so even a growth that isn't marked as still changing may later fall, or stop. By-products never return, one with a metal, Si or B but no C or H leaves no faster than its vapour pressure in that functional allows (where it isn't also a reactant, and the calculated solids and 100 Pa of O2 can make it up; RPBE's is often many powers of ten above the others', and can give false etching), and the face keeps its structure. In a cycle, residues stay on top and block the face, and a solid that their chemical potentials favour is only noted. The precursor was also run by itself, on the steps that all its cycles on this face share, and once more with its metal's carbides, nitrides, oxides and phosphides free to grow and one atomic layer of the film within reach. Any carbon of its own can also become graphite, with no barrier, in a third such run, and in no other. In those three its own O, and its N except on a nitride, are crowded as its other fragments are. No other solid has a surface of its own, so the model can miss the growth of an oxide that ends a real window. The cycles ended sooner only where they repeated exactly, or were very slow to integrate. Any others are marked as still changing if their deposit varied by over 5% plus 0.005 atoms a nm² in the last 30, unless they swing. A swing's mean can depend on the time steps. Bare foreign adatoms that are under 1e-20 a site name no solid, unless the face also holds islands of them, or bare carbon chains.", "crowding": "A fragment's binding weakens as in DFT's layers of it, or of one with the same two or more atoms other than H, and steeply beyond the densest, which a small cell can make too sharp for a large ligand. Any other, and NH3, is raised by the layer's spreading pressure times its van der Waals footprint, and if it's volatile by at most its binding. Any attraction in DFT's layers is left out, unless single atoms gather into islands. A gas with a calculated vapour pressure counts as volatile above 1e-4 Pa, a sharp switch that can itself start or stop the growth. Only this cycle's own layers lend their curves, so another cycle on this face may crowd the same fragment differently. A molecule that may lie on top of the layer takes almost no room, so one that evaporates slowly can pile up past a layer. A metal complex's saddle is raised as its reactants are, and any other by the mean of its two sides. There are no hydrogen bonds between unlike species, so NH3 and H2O are hindered too much. In 5678 of our rev-vdW-DF2 calculations of a fragment or a saddle in a layer of another, made after this rule was chosen, the mean rise was 0.52 eV, and 0.80 eV by this rule, whose mean error was 0.50 eV (77% of the rises' mean size). 40% of those layers were of O, CO, Cl or F, and 75% on pure metals. A full layer can jam, since a step's products need their whole size in it, which can give a false lack of growth. Growth can be very sensitive to those sizes: making one residue 7% smaller cut one cycle's a hundredfold, and giving fragments that differ only in H their own sizes, in place of one, moved some onsets by over 200 K, in several functionals alike. The model also assumes that H crowds only H, that bare metal atoms crowd only each other, that a co-reactant's own O, N, halogen, Si, B, Al or Zn species crowd only each other (but for O beside a halide or oxide precursor), and that all the rest crowd each other. In DFT's layers those groups do crowd each other. The assumption stands in for a real layer's defects and for reactions on top of it, so the groups' amounts can add up to more than a real face holds. One further run has a single group. Where a layer was calculated in two cells, and its lone fragment binds more strongly in the wider one than in the narrower, that gain is left out, as is any smaller repulsion."}, "checks_against_measurements": ["This model missed our pass mark against published processes (70% of each outcome right, and temperatures within 50 K, better than guessing their median and 75% in order). So did an earlier version, whose cases guided its changes. It ran at its own doses, on flat faces, and is fitted to no case, but wasn't built blind to any. Growth counted, self-limited or not, at any temperature that the paper tried, unless one foreign solid stayed favoured. The figures are rev-vdW-DF2's. Its new cases are too few for a pass. Of 6 processes that grew the metal, it grew it in 3, but all of those are just old cases with one more dose. In 6 that grew an oxide or a nitride, it grew no metal, but nothing else either. For 7 precursors, its temperatures of decomposition were a mean 219 K from the published ones (42% of the absolute temperature; +162 K with its sign), or 120 K (23%; +40 K) if their carbon can become graphite, against 85 K for guessing their median. Many of the published ones are only upper bounds, and one is disputed. On the old cases, which are no test of the changes, it grew the metal in 19 of the 24 that did (RPBE in 4, and rev-vdW-DF2 in 2 if every adsorbate crowds every other), and wrongly in 3 of the 11 that didn't. It was off by 78 K (16%; +58 K) in 18 lowest reported temperatures of growth, against 47 K for guessing, and by 267 K (50%; +255 K) in 8 of decomposition, or 126 K (24%; +37 K) with graphite, against 86 K. Temperatures outside 50 to 650 °C count as those ends, and without graphite 9 of the 15 precursors didn't decompose below 650 °C. Most of the processes that grew the metal burn the ligands of Ru, Rh or Ir, and none confirms the model's growth from a chloride, or of a silicide or an aluminide.", "Against the tabulated enthalpies of 26 whole reactions of 12 precursors (halides, carbonyls and RuO₄), for each molecule of precursor, the mean absolute error was 1.57 eV (47% of the mean size) in rev-vdW-DF2, 1.59 (47%) in r²SCAN+rVV10, 1.94 (57%) in optB88-vdW and 1.76 (52%) in RPBE. Every one was too far uphill in every method, so the methods' spread doesn't show this error. VASP repeated three of them in all but RPBE, and was a further 0.05 to 0.36 eV uphill (2% to 13% of the error). In rev-vdW-DF2, 93 differences between them of over 0.3 eV (5.1 on average) were 15% off, and 95% had the right sign. So rev-vdW-DF2 missed our pass mark (0.5 eV and 15%). For 3 that burn two precursors' ligands, the mean absolute error was 5.53 eV (8.9% of the mean size) in rev-vdW-DF2, 4.46 (7.1%) in r²SCAN+rVV10, 5.67 (9.1%) in optB88-vdW and 4.88 (7.8%) in RPBE. So rev-vdW-DF2 missed our pass mark (the same).", "Against 15 barriers of small molecules on Ru, Rh, Ir and NiAl, derived from measurements (three are those of functionals that match molecular beams, one of them RPBE), the mean absolute error was 0.41 eV (46% of the mean size) in rev-vdW-DF2, 0.50 (55%) in r²SCAN+rVV10, 0.35 (39%) in optB88-vdW and 0.16 (18%) in RPBE. On average rev-vdW-DF2 put the 7 from the gas 0.56 eV (77%) too low, the 5 splittings on the surface 0.29 eV (31%) too low and the 3 recombinations 0.28 eV (22%) too high. In rev-vdW-DF2, 29 differences between them of over 0.2 eV (0.87 on average) were 58% off, and 86% had the right sign. So rev-vdW-DF2 missed our pass mark (0.2 eV and 25%, with differences under 50% off and 85% right in sign). RPBE met it. Trends between faces are barely tested. No measured case had a halogen, a precursor or a large ligand, or was on Mo or a silicide.", "Against 9 binding energies of H, O and small molecules on Ru, Rh and Ir, derived from measurements, the mean absolute error was 0.33 eV (29% of the mean size) in rev-vdW-DF2, 0.49 (43%) in r²SCAN+rVV10, 0.33 (29%) in optB88-vdW and 0.29 (25%) in RPBE. In rev-vdW-DF2, all of them were too strong. RPBE's error is mostly that of NH₃ and two alkanes, which it binds too weakly or not at all. In rev-vdW-DF2, 7 differences between them of over 0.2 eV (0.61 on average) were 25% off, and 100% had the right sign. So rev-vdW-DF2 missed our pass mark (0.2 eV and 25%, with differences under 50% off and 85% right in sign). Trends between faces are barely tested. No measured case had a halogen, a precursor or a large ligand, or was on Mo or a compound."], "this_network": {"fragments": 51, "steps": {"with a saddle": 66, "with an estimated top": 3}, "layers": 9}, "how_steps_are_given": "Each functional's list is the reaction energy and the barrier (electronic, in eV), and log10 of the rate constant per second at 200, 300 and 400 °C. All are for the bare face, and count from reactants that lie apart, so crowding changes them. A rate is the constant times each reactant's coverage, and a landing's is for one site at its dose's pressure. The bonds and the prefactor are rev-vdW-DF2's, and the prefactor goes with the electronic barrier at 300 °C. The lists of fastest steps rank only scissions, chosen transfers and desorption, and not additions or most other reverse steps, which may be faster.", "cycle": {"simulation": "rev-vdW-DF2's at 350 °C", "outcome": "self-limited growth", "its last cycle's balance for each Rh atom, to two figures, without traces but with side reactions, which an endless supply of gas can make huge": "Rh(C2H4)2Cp(g) + 9.4 H2(g) → Rh(s) + C2H4(g) + 6.9 CH4(g)", "route": "One closed route along that cycle's net flows, for one unit of Rh. Others run beside it, so its net reaction needn't be the balance.", "net": {"reaction": "Rh(C2H4)2Cp(g) + 23/2 H2(g) → Rh(s) + 9 CH4(g)", "electronic energy, and free energy at 200, 300 and 400 °C with each gas at 1 bar, in eV": {"rev-vdW-DF2": [-10.4, -7.09, -6.76, -6.38], "r²SCAN+rVV10": [-11.52, -8.21, -7.87, -7.5], "optB88-vdW": [-10.36, -7.05, -6.72, -6.34], "RPBE": [-11.36, -8.05, -7.71, -7.34]}, "agreement": "The functionals agree on the sign at 300 °C, where they differ by up to 1.15 eV, or 16% of its mean size.", "by_other_methods": {"about": "Enthalpy at 298 K, partly from measurement. The gases and the solid's free atoms are in each method, in Gaussians, with rev-vdW-DF2's vibrations. The atoms condense by their elements' measured enthalpies of sublimation (CRC Handbook, 2000), and a compound forms from its elements in rev-vdW-DF2. It has no spin–orbit coupling, whose lowering of a heavy atom would put deposition further downhill. No rate or simulation uses it. Against the tabulated enthalpies of 12 reductions of gaseous halides and oxides by H₂, the mean absolute error was 0.46 eV (20% of the mean size) in ωB97M-V, 0.55 (23%) in ωB97M(2) and 0.35 (15%) in CCSD(T). So ωB97M-V missed our pass mark (0.5 eV and 15%). On the 26 reactions by which the slabs' methods were checked, the mean absolute error was 0.72 eV (21% of the mean size) in ωB97M-V, 0.85 (25%) in ωB97M(2) and 0.32 (9.4%) in CCSD(T). On the 3 that burn ligands, the mean absolute error was 1.68 eV (2.7% of the mean size) in ωB97M-V, 1.68 (2.7%) in ωB97M(2) and 0.32 (2.1%) in CCSD(T) (on the 1 that gave a value). No scored case had Rh or Ir.", "enthalpy_at_25_°C_eV": {"CCSD(T)": -9.34, "ωB97M-V": -10.12, "ωB97M(2)": -9.44}}}, "doses": [{"dose": "Rh(C2H4)2Cp", "sum": "Rh(C2H4)2Cp(g) → Rh(s) + CCHCHCHC* + CCHCHC* + 4 H2(g)", "steps": [{"step": "Rh(C2H4)2Cp(g) → Rh(C2H4)2(Cp)*", "rev-vdW-DF2": [-1.41, 0.0, 3.7, 3.7, 3.7], "r²SCAN+rVV10": [-1.77, 0.0, 3.7, 3.7, 3.7], "optB88-vdW": [-1.38, 0.0, 3.7, 3.7, 3.7], "RPBE": [0.27, 0.27, -3.8, -3.2, -2.7]}, {"step": "Rh(C2H4)2(Cp)* → Rh(C2H4)2* + (Cp)*", "note": "Its top isn't a converged saddle, but is held where a learned potential's was.", "rev-vdW-DF2": [-1.89, 0.54, 8.0, 8.9, 9.6], "r²SCAN+rVV10": [-2.1, 0.61, 7.2, 8.3, 9.0], "optB88-vdW": [-1.87, 0.51, 8.3, 9.2, 9.8], "RPBE": [-1.26, 0.46, 8.8, 9.6, 10.2], "log10_prefactor": 13.7}, {"step": "Rh(C2H4)2* → Rh(C2H4)* + C2H4*", "rev-vdW-DF2": [-0.11, 0.09, 11.3, 11.4, 11.5], "r²SCAN+rVV10": [-0.08, 0.11, 11.2, 11.4, 11.5], "optB88-vdW": [-0.11, 0.11, 11.2, 11.3, 11.4], "RPBE": [-0.23, 0.16, 10.7, 10.9, 11.1], "bonds_at_the_saddle": "Rh–C 2.60 Å", "log10_prefactor": 12.3}, {"step": "(Cp)* → CHCHCHCHCH*", "rev-vdW-DF2": [0.36, 1.14, 1.6, 3.6, 5.0], "r²SCAN+rVV10": [0.31, 1.17, 1.3, 3.3, 4.8], "optB88-vdW": [0.44, 1.2, 0.9, 3.0, 4.5], "RPBE": [0.47, 1.23, 0.6, 2.8, 4.3], "bonds_at_the_saddle": "C–C 1.99 Å", "log10_prefactor": 13.6}, {"step": "CHCHCHCHCH* → CHCHCHCHC* + H*", "rev-vdW-DF2": [-0.25, 0.33, 10.6, 11.1, 11.4], "r²SCAN+rVV10": [-0.31, 0.31, 10.8, 11.2, 11.5], "optB88-vdW": [-0.2, 0.38, 10.0, 10.6, 11.0], "RPBE": [-0.22, 0.37, 10.2, 10.7, 11.1], "bonds_at_the_saddle": "C–H 1.57 Å", "log10_prefactor": 13.9}, {"step": "CHCHCHCHC* → CCHCHCHC* + H*", "rev-vdW-DF2": [-0.23, 0.39, 10.6, 11.1, 11.6], "r²SCAN+rVV10": [-0.3, 0.35, 11.0, 11.5, 11.9], "optB88-vdW": [-0.21, 0.42, 10.2, 10.8, 11.3], "RPBE": [-0.27, 0.37, 10.8, 11.3, 11.7], "bonds_at_the_saddle": "C–H 1.50 Å", "log10_prefactor": 14.5}, {"step": "Rh(C2H4)* → Rh* + C2H4*", "rev-vdW-DF2": [0.35, 0.52, 6.8, 7.7, 8.4], "r²SCAN+rVV10": [0.32, 0.46, 7.4, 8.2, 8.8], "optB88-vdW": [0.35, 0.52, 6.7, 7.7, 8.3], "RPBE": [0.61, 0.83, 3.4, 4.9, 6.0], "bonds_at_the_saddle": "Rh–C 2.78 Å", "log10_prefactor": 12.3}, {"step": "C2H4* → CH2CH* + H*", "times": "2", "rev-vdW-DF2": [-0.07, 0.45, 9.0, 9.5, 9.9], "r²SCAN+rVV10": [-0.17, 0.44, 9.0, 9.6, 10.0], "optB88-vdW": [0.08, 0.56, 7.8, 8.6, 9.1], "RPBE": [0.13, 0.62, 7.2, 8.1, 8.7], "bonds_at_the_saddle": "C–H 1.61 Å", "log10_prefactor": 13.5}, {"step": "CH2CH* → C2H2* + H*", "times": "2", "rev-vdW-DF2": [-0.42, 0.22, 11.4, 11.7, 11.9], "r²SCAN+rVV10": [-0.46, 0.21, 11.4, 11.7, 11.9], "optB88-vdW": [-0.37, 0.27, 10.8, 11.2, 11.5], "RPBE": [-0.35, 0.28, 10.8, 11.1, 11.4], "bonds_at_the_saddle": "C–H 1.50 Å", "log10_prefactor": 13.6}, {"step": "C2H2* → 2 CH*", "rev-vdW-DF2": [-0.46, 0.68, 6.0, 7.1, 8.0], "r²SCAN+rVV10": [-0.57, 0.65, 6.3, 7.4, 8.2], "optB88-vdW": [-0.4, 0.73, 5.4, 6.7, 7.6], "RPBE": [-0.4, 0.72, 5.5, 6.8, 7.7], "bonds_at_the_saddle": "C–C 2.31 Å", "log10_prefactor": 13.1}, {"step": "C2H2* → CHC* + H*", "rev-vdW-DF2": [0.27, 0.97, 4.6, 6.2, 7.3], "r²SCAN+rVV10": [0.17, 0.93, 5.1, 6.6, 7.7], "optB88-vdW": [0.4, 1.09, 3.3, 5.1, 6.4], "RPBE": [0.39, 1.09, 3.3, 5.1, 6.4], "bonds_at_the_saddle": "C–H 1.61 Å", "log10_prefactor": 14.7}, {"step": "CHC* + CH* → CHCHC*", "rev-vdW-DF2": [0.07, 1.21, 0.1, 2.3, 3.9], "r²SCAN+rVV10": [0.16, 1.35, -1.4, 1.2, 2.9], "optB88-vdW": [0.0, 1.17, 0.5, 2.7, 4.2], "RPBE": [0.01, 1.19, 0.3, 2.5, 4.1], "bonds_at_the_saddle": "C–C 2.00 Å", "log10_prefactor": 13.0}, {"step": "CHCHC* + CH* → CHCHCHC*", "rev-vdW-DF2": [0.0, 0.92, 3.0, 4.7, 5.9], "r²SCAN+rVV10": [0.09, 1.05, 1.6, 3.6, 5.0], "optB88-vdW": [0.0, 0.94, 2.7, 4.5, 5.7], "RPBE": [0.01, 0.95, 2.7, 4.5, 5.7], "bonds_at_the_saddle": "C–C 1.94 Å", "log10_prefactor": 12.8}, {"step": "CHCHCHC* → CCHCHC* + H*", "rev-vdW-DF2": [-0.25, 0.33, 10.8, 11.2, 11.5], "r²SCAN+rVV10": [-0.31, 0.3, 11.0, 11.4, 11.7], "optB88-vdW": [-0.21, 0.38, 10.2, 10.7, 11.1], "RPBE": [-0.23, 0.36, 10.4, 10.9, 11.3], "bonds_at_the_saddle": "C–H 1.57 Å", "log10_prefactor": 14.1}, {"step": "2 H* → H2*, with no saddle by assumption", "times": "4", "note": "Many starts of H2* fell apart as they relaxed on the learned potential PET-MAD, so the simulation lets it split and rejoin with no saddle, beside any path that has one. DFT didn't test that.", "reaction_energy_eV": {"rev-vdW-DF2": 0.57, "r²SCAN+rVV10": 0.62, "optB88-vdW": 0.53, "RPBE": 0.53}}, {"step": "H2* → H2(g)", "times": "4", "rev-vdW-DF2": [0.47, 0.47, 9.4, 10.2, 10.7], "r²SCAN+rVV10": [0.65, 0.65, 7.4, 8.6, 9.3], "optB88-vdW": [0.39, 0.39, 10.3, 10.9, 11.3], "RPBE": [0.22, 0.22, 12.0, 12.3, 12.6], "log10_prefactor": 14.3}, {"step": "Rh* → Rh(s)", "reaction_energy_eV": {"rev-vdW-DF2": -1.55, "r²SCAN+rVV10": -1.62, "optB88-vdW": -1.47, "RPBE": -1.36}}]}, {"dose": "H2", "sum": "CCHCHCHC* + CCHCHC* + 31/2 H2(g) → 9 CH4(g)", "steps": [{"step": "H2(g) → H2*", "times": "31/2", "rev-vdW-DF2": [-0.47, 0.0, 5.8, 5.7, 5.7], "r²SCAN+rVV10": [-0.65, 0.0, 5.8, 5.7, 5.7], "optB88-vdW": [-0.39, 0.0, 5.8, 5.7, 5.7], "RPBE": [-0.22, 0.0, 5.8, 5.7, 5.7]}, {"step": "H2* → 2 H*", "times": "31/2", "rev-vdW-DF2": [-0.57, 0.02, 13.0, 13.1, 13.1], "r²SCAN+rVV10": [-0.62, 0.01, 13.0, 13.1, 13.1], "optB88-vdW": [-0.53, 0.04, 13.0, 13.1, 13.1], "RPBE": [-0.53, 0.03, 13.0, 13.1, 13.1], "bonds_at_the_saddle": "H–H 1.17 Å", "log10_prefactor": 13.3}, {"step": "CCHCHCHC* + H* → CHCHCHCHC*", "rev-vdW-DF2": [0.23, 0.62, 6.4, 7.6, 8.4], "r²SCAN+rVV10": [0.3, 0.65, 6.1, 7.3, 8.2], "optB88-vdW": [0.21, 0.63, 6.3, 7.5, 8.3], "RPBE": [0.27, 0.64, 6.2, 7.4, 8.3], "bonds_at_the_saddle": "C–H 1.50 Å", "log10_prefactor": 13.0}, {"step": "CHCHCHCHC* → CHCHCHC* + CH*", "rev-vdW-DF2": [0.06, 1.15, 1.6, 3.7, 5.1], "r²SCAN+rVV10": [-0.03, 1.19, 1.2, 3.3, 4.8], "optB88-vdW": [0.15, 1.14, 1.7, 3.7, 5.2], "RPBE": [0.12, 1.09, 2.3, 4.2, 5.6], "bonds_at_the_saddle": "C–C 1.96 Å", "log10_prefactor": 13.8}, {"step": "CCHCHC* + H* → CHCHCHC*", "rev-vdW-DF2": [0.25, 0.58, 7.1, 8.2, 9.0], "r²SCAN+rVV10": [0.31, 0.62, 6.7, 7.8, 8.7], "optB88-vdW": [0.21, 0.58, 7.0, 8.1, 8.9], "RPBE": [0.23, 0.59, 7.0, 8.1, 8.9], "bonds_at_the_saddle": "C–H 1.57 Å", "log10_prefactor": 13.3}, {"step": "CHCHCHC* → CHCHC* + CH*", "times": "2", "rev-vdW-DF2": [0.0, 0.92, 3.6, 5.3, 6.4], "r²SCAN+rVV10": [-0.09, 0.96, 3.2, 4.9, 6.1], "optB88-vdW": [0.0, 0.94, 3.4, 5.1, 6.3], "RPBE": [-0.01, 0.94, 3.5, 5.1, 6.3], "bonds_at_the_saddle": "C–C 1.94 Å", "log10_prefactor": 13.4}, {"step": "CHCHC* → CHC* + CH*", "times": "2", "rev-vdW-DF2": [-0.07, 1.14, 2.0, 4.1, 5.5], "r²SCAN+rVV10": [-0.16, 1.19, 1.5, 3.6, 5.1], "optB88-vdW": [0.0, 1.17, 1.7, 3.8, 5.2], "RPBE": [-0.01, 1.18, 1.6, 3.7, 5.2], "bonds_at_the_saddle": "C–C 2.00 Å", "log10_prefactor": 14.1}, {"step": "CHC* + H* → C2H2*", "times": "2", "rev-vdW-DF2": [-0.27, 0.7, 6.0, 7.3, 8.3], "r²SCAN+rVV10": [-0.17, 0.75, 5.4, 6.8, 7.8], "optB88-vdW": [-0.4, 0.7, 6.0, 7.3, 8.3], "RPBE": [-0.39, 0.7, 6.0, 7.3, 8.2], "bonds_at_the_saddle": "C–H 1.61 Å", "log10_prefactor": 13.5}, {"step": "C2H2* → 2 CH*", "times": "2", "values": "as above"}, {"step": "CH* + H* → CH2*", "times": "9", "rev-vdW-DF2": [0.59, 0.64, 6.3, 7.5, 8.4], "r²SCAN+rVV10": [0.65, 0.69, 5.7, 7.1, 8.0], "optB88-vdW": [0.56, 0.64, 6.3, 7.6, 8.4], "RPBE": [0.55, 0.62, 6.6, 7.8, 8.6], "bonds_at_the_saddle": "C–H 1.44 Å", "log10_prefactor": 13.2}, {"step": "CH2* + H* → CH3*", "times": "9", "rev-vdW-DF2": [0.18, 0.59, 6.7, 7.9, 8.7], "r²SCAN+rVV10": [0.23, 0.64, 6.1, 7.4, 8.3], "optB88-vdW": [0.12, 0.58, 6.8, 7.9, 8.8], "RPBE": [0.14, 0.58, 6.8, 7.9, 8.8], "bonds_at_the_saddle": "C–H 1.58 Å", "log10_prefactor": 13.1}, {"step": "CH3* + H* → CH4*", "times": "9", "rev-vdW-DF2": [0.05, 0.67, 6.7, 8.0, 9.0], "r²SCAN+rVV10": [0.22, 0.79, 5.3, 6.9, 8.1], "optB88-vdW": [-0.15, 0.57, 7.7, 8.9, 9.8], "RPBE": [-0.47, 0.44, 9.0, 10.0, 10.7], "bonds_at_the_saddle": "C–H 1.55 Å", "log10_prefactor": 13.9}, {"step": "CH4* → CH4(g)", "times": "9", "rev-vdW-DF2": [0.14, 0.14, 11.2, 11.3, 11.3], "r²SCAN+rVV10": [0.21, 0.21, 10.6, 10.8, 10.9], "optB88-vdW": [0.19, 0.19, 10.8, 10.9, 11.0], "RPBE": [-0.11, 0.0, 13.0, 13.1, 13.1], "log10_prefactor": 12.6}]}]}, "competing_reactions": {"fastest_steps_of_each_reactant_and_ligand": {"Rh(C2H4)2(Cp)*": [{"step": "Rh(C2H4)2(Cp)* → Rh(C2H4)2* + (Cp)*", "values": "as above"}, {"step": "Rh(C2H4)2(Cp)* → Rh(cyclo[CCHCHCHCH])(C2H4)2* + H*", "rev-vdW-DF2": [-1.73, 0.59, 7.9, 8.8, 9.4], "r²SCAN+rVV10": [-1.95, 0.61, 7.6, 8.6, 9.3], "optB88-vdW": [-1.64, 0.6, 7.7, 8.7, 9.3], "RPBE": [-0.91, 0.58, 8.0, 8.9, 9.5], "bonds_at_the_saddle": "C–H 1.56 Å", "log10_prefactor": 13.9}, {"step": "Rh(C2H4)2(Cp)* + H* → Rh(C2H4)2* + CpH*", "note": "Its top isn't a converged saddle, but is held where a learned potential's was.", "rev-vdW-DF2": [-1.26, 0.9, 3.9, 5.5, 6.7], "r²SCAN+rVV10": [-1.38, 1.0, 2.8, 4.6, 5.9], "optB88-vdW": [-1.32, 0.87, 4.2, 5.8, 6.9], "RPBE": [-0.73, 0.64, 6.6, 7.8, 8.6], "log10_prefactor": 13.5}, {"step": "Rh(C2H4)2(Cp)* → Rh(C2H4)2Cp(g)", "rev-vdW-DF2": [1.41, 1.41, 2.7, 5.2, 6.9], "r²SCAN+rVV10": [1.77, 1.77, -1.2, 2.0, 4.2], "optB88-vdW": [1.38, 1.38, 3.0, 5.5, 7.2], "RPBE": [-0.27, 0.0, 13.0, 13.1, 13.1], "log10_prefactor": 17.6}], "H2*": [{"step": "H2* → 2 H*", "values": "as above"}, {"step": "H2* → H2(g)", "values": "as above"}], "C2H4*": [{"step": "C2H4* → CH2CH* + H*", "values": "as above"}, {"step": "C2H4* → C2H4(g)", "rev-vdW-DF2": [1.26, 1.26, 3.3, 5.4, 6.9], "r²SCAN+rVV10": [1.49, 1.49, 0.7, 3.3, 5.1], "optB88-vdW": [1.23, 1.23, 3.6, 5.7, 7.2], "RPBE": [0.51, 0.51, 11.2, 12.0, 12.5], "log10_prefactor": 16.5}, {"step": "C2H4* → 2 CH2*", "rev-vdW-DF2": [0.23, 1.23, 0.4, 2.6, 4.1], "r²SCAN+rVV10": [0.11, 1.25, 0.2, 2.4, 3.9], "optB88-vdW": [0.42, 1.32, -0.6, 1.7, 3.4], "RPBE": [0.47, 1.39, -1.3, 1.1, 2.8], "bonds_at_the_saddle": "C–C 1.97 Å", "log10_prefactor": 13.4}], "(Cp)*": [{"step": "(Cp)* → cyclo[CCHCHCHCH]* + H*", "rev-vdW-DF2": [0.69, 1.13, 2.8, 4.7, 6.0], "r²SCAN+rVV10": [0.66, 1.16, 2.6, 4.5, 5.9], "optB88-vdW": [0.74, 1.19, 2.3, 4.2, 5.6], "RPBE": [0.74, 1.19, 2.3, 4.2, 5.6], "bonds_at_the_saddle": "C–H 1.71 Å", "log10_prefactor": 14.7}, {"step": "(Cp)* → CHCHCHCHCH*", "values": "as above"}]}, "the_precursor_alone": {"about": "One dose and purge of the precursor on the clean face at 400 °C, in rev-vdW-DF2's simulation.", "gases_given_off_less_taken_up_per_nm2": {"H2(g)": 6.1, "C2H4(g)": 2.4, "Rh(C2H4)2Cp(g)": -2.3}, "left_on_each_nm2": {"CCHCHC*": 3.1, "CCHCHCHC*": 0.63, "C*": 0.25}, "one_of_its_routes": "Rh(C2H4)2Cp(g) → Rh(s) + CCHCHCHC* + 2 C2H4(g) + H2(g)", "steps": [{"step": "Rh(C2H4)2Cp(g) → Rh(C2H4)2(Cp)*", "values": "as above"}, {"step": "Rh(C2H4)2(Cp)* → Rh(cyclo[CCHCHCHCH])(C2H4)2* + H*", "values": "as above"}, {"step": "Rh(cyclo[CCHCHCHCH])(C2H4)2* → Rh(C2H4)2* + cyclo[CCHCHCHCH]*", "rev-vdW-DF2": [0.53, 0.53, 7.2, 8.2, 8.9], "r²SCAN+rVV10": [0.51, 0.61, 6.2, 7.4, 8.2], "optB88-vdW": [0.51, 0.51, 7.9, 8.8, 9.4], "RPBE": [0.4, 0.4, 8.7, 9.5, 10.0], "bonds_at_the_saddle": "Rh–C 2.85 Å", "log10_prefactor": 12.9}, {"step": "Rh(C2H4)2* → Rh(C2H4)* + C2H4*", "values": "as above"}, {"step": "cyclo[CCHCHCHCH]* → CHCHCHCHC*", "rev-vdW-DF2": [-0.57, 0.85, 4.3, 5.8, 6.9], "r²SCAN+rVV10": [-0.67, 0.87, 4.1, 5.6, 6.7], "optB88-vdW": [-0.51, 0.9, 3.8, 5.4, 6.5], "RPBE": [-0.5, 0.89, 3.9, 5.4, 6.6], "bonds_at_the_saddle": "C–C 1.98 Å", "log10_prefactor": 13.3}, {"step": "CHCHCHCHC* → CCHCHCHC* + H*", "values": "as above"}, {"step": "Rh(C2H4)* → Rh* + C2H4*", "values": "as above"}, {"step": "C2H4* → C2H4(g)", "times": "2", "values": "as above"}, {"step": "2 H* → H2*, with no saddle by assumption", "values": "as above"}, {"step": "H2* → H2(g)", "values": "as above"}, {"step": "Rh* → Rh(s)", "values": "as above"}]}, "by_thermodynamics": {"about": "Each reactant's most favourable overall reaction by itself or with the film, whatever its rate, among the calculated solids and this network's gases, by rev-vdW-DF2's free energy at 300 °C.", "Rh(C2H4)2Cp": {"reaction": "Rh(C2H4)2Cp(g) → Rh(s) + 23/4 C(s) + 13/4 CH4(g)", "electronic energy, and free energy at 200, 300 and 400 °C with each gas at 1 bar, in eV": {"rev-vdW-DF2": [-4.73, -6.01, -6.25, -6.48], "r²SCAN+rVV10": [-4.85, -6.12, -6.36, -6.59], "optB88-vdW": [-4.82, -6.1, -6.34, -6.57], "RPBE": [-3.99, -5.27, -5.51, -5.74]}, "agreement": "The functionals agree on the sign at 300 °C, where they differ by up to 0.85 eV, or 14% of its mean size."}, "H2": "none"}, "decomposition_in_the_gas": {"method": "Single points in Gaussian bases in our DFT code, on PBE0-D3(BJ) structures, for the single steps that a search with the learned potential OrbMol-v2 found likeliest. Saddles have transition-state theory's rates, and bonds that break without one a ceiling, from rejoining at every collision. The rates are for 10 Pa of the vapour in 100 Pa of N2, and are forward ones alone, so less is lost where the products rejoin. Surfaces, chains and routes of several steps aren't counted, and can be far faster. Against 5 measured rates of silanes' and aluminium alkyls' eliminations at high pressure, the rates were off by a mean factor of 18.1 in ωB97M-V, 19.8 in PBE0-D3(BJ) and 86.0 in r²SCAN-D4. As free-energy barriers, in ωB97M-V, 8 differences between them of over 0.2 eV (0.68 on average) were 29% off, and 100% had the right sign. So ωB97M-V missed our pass mark (tenfold, with differences under 50% off and 85% right in sign). No transition metal's rate was checked, nor the slowing at low pressure. These rates aren't in the simulation.", "Rh(C2H4)2Cp": {"fastest_at_400_°C": "Rh(C2H4)2Cp → Rh(C2H4)Cp + C2H4", "log10 of a ceiling on the calculated channels' forward rate per second at 200, 300 and 400 °C": {"ωB97M-V": [0.8, 3.8, 5.6], "PBE0-D3(BJ)": [-0.7, 2.6, 4.8], "r²SCAN-D4": [-1.7, 1.7, 4.1], "ωB97M(2)": [-1.8, 1.7, 4.1], "CCSD(T)": [-0.9, 2.4, 4.7]}}, "H2": {"fastest_at_400_°C": "H2 → 2 H", "log10 of a ceiling on the calculated channels' forward rate per second at 200, 300 and 400 °C": {"ωB97M-V": [-39.8, -31.6, -25.8], "PBE0-D3(BJ)": [-38.0, -30.1, -24.5], "r²SCAN-D4": [-39.4, -31.3, -25.6], "ωB97M(2)": [-39.8, -31.6, -25.8], "CCSD(T)": [-40.2, -31.9, -26.1]}}}}, "simulated_growth": {"about": "Simulated every 25 °C. Growth is the metal's atoms a nm² in the last cycle, and counts from 0.15. It's unlimited, as in chemical vapour deposition, if it's over 30 or if a dose of the precursor by itself still deposits over a quarter as much after 200 to 1,900 s of it, on the shared steps, which lack any traps or routes that this cycle's add. That deposit may then still be changing, by tenfold or more. What one reactant deposits otherwise is named at about that share, and etching is a net loss of the metal. Such rates assume an endless supply of gas. Self-limited growth needn't be saturated, since the cycle may clear the residues that stop a reactant by itself. A window is where growth is self-limited, the metal's share of the deposit is within 9 at.% of the film's, the precursor doesn't go on depositing with its residues, and no foreign solid is named. One is named only if it's favoured at the end of every dose (in unlimited growth, of the precursor's), among the elements and the incomplete set of compounds, nearly all binary, that were calculated. The face also has to hold over one atom a nm² of each of its foreign elements, even if only in whole ligands, so a solid may be favoured within a window too. Of several, the one that gains most for each of its atoms is named, though another may be more stable. Where the cycles swing, and no solid passes that test in all of them, one that passes it in over half of them is named. All four functionals put every checked deposition from a halide, a carbonyl or RuO4 too far uphill, by about half of its enthalpy's mean size, so a lack of growth, or etching, may be false even where they agree.", "doubt": "The precursor's carbon has no sink in the model's main runs, so any that stays shuts the face, and limits the growth by assumption. A lack of deposition by the precursor alone, or a window's upper end, is therefore no sign that it's stable. In the other limit, if its carbon can also become graphite with no barrier, which may be too easy, the precursor alone first goes on depositing at 350 °C in rev-vdW-DF2. Only bare C atoms and chains become graphite, so any other fragments can jam the face, and delay that by over 100 K. At 200 °C in r²SCAN+rVV10 the cycles don't settle, but swing, and their mean is given. Such swings need the model's uniform layer, and may not be real.", "rev-vdW-DF2": {"outcomes": {"50 °C": "no growth of Rh", "75 to 200 °C": "no growth of Rh, with solid C favoured", "225 to 275 °C": "self-limited growth, with solid C favoured", "300 to 650 °C": "self-limited growth"}, "°C": [100, 150, 200, 250, 300, 350, 400], "Rh in a cycle": [0.03, 0.029, 0.12, 1.0, 2.1, 2.2, 2.3], "Rh from the precursor alone, with no sink for its carbon": [0.012, 0, 0, 0, 0, 0.0053, 0], "Rh from the precursor alone, if its residues can form solids, and its carbon graphite, with no barrier": [0.028, 0, 0, 0, 0, 0.2, 3.4], "still_changing_in_the_last_cycle": "150 °C", "C left in broken ligands by its first dose": [7.7, 14, 15, 16, 16, 16, 16], "at_200_°C_where_the_cycles_give_no_growth": {"left_on_each_nm2": {"CCHCHC*": 3.2, "CCHCHCHC*": 0.66}, "most_limiting_step": "CHCHCHCHC* → CHCHCHC* + CH*, in the dose and purge of H2. Its barrier on the bare face is 1.15 eV. Made ten times faster both ways, it raises the growth a few cycles later from 0.12 to 0.32, the most of 23 tried that pile up no residue. Over the last 20 of 200 more cycles the mean growth is 0.32 with that haste, and 0.12 without."}}, "r²SCAN+rVV10": {"outcomes": {"50 to 175 °C": "no growth of Rh", "200 to 650 °C": "self-limited growth"}, "°C": [100, 150, 200, 250, 300, 350, 400], "Rh in a cycle": [0.0084, 0.0088, 0.21, 1.6, 2.0, 2.1, 2.1], "Rh from the precursor alone, with no sink for its carbon": [0, 0.01, 0, 0, 0, 0, 0], "Rh from the precursor alone, if its residues can form solids, and its carbon graphite, with no barrier": [0, 0.0099, 0.0068, 0, 0, 0.01, 3.1], "still_changing_in_the_last_cycle": "175 °C", "where_the_layer_swings_from_cycle_to_cycle_so_that_the_last_ones'_mean_is_given": "200 °C", "C left in broken ligands by its first dose": [8.4, 13, 15, 16, 16, 16, 16], "at_175_°C_where_the_cycles_give_no_growth": {"left_on_each_nm2": {"CHCHC*": 4.6, "CCHCHCHC*": 0.36, "H*": 0.22}, "most_limiting_step": "CHCHCHCHC* → CHCHCHC* + CH*, in the dose and purge of H2. Its barrier on the bare face is 1.19 eV. Made ten times faster both ways, it raises the growth a few cycles later from 0.016 to 0.58, the most of 18 tried that pile up no residue. Over the last 20 of 200 more cycles the mean growth is 0.57 with that haste, and 0.017 without."}}, "optB88-vdW": {"outcomes": {"50 °C": "no growth of Rh", "75 to 175 °C": "no growth of Rh, with solid C favoured", "200 to 275 °C": "self-limited growth, with solid C favoured", "300 to 650 °C": "self-limited growth"}, "°C": [100, 150, 200, 250, 300, 350, 400], "Rh in a cycle": [0.079, 0.077, 0.18, 1.0, 2.1, 2.3, 2.4], "Rh from the precursor alone, with no sink for its carbon": [0, 0, 0, 0, 0, 0.0054, 0], "Rh from the precursor alone, if its residues can form solids, and its carbon graphite, with no barrier": [0.0055, 0, 0, 0, 0, 0.11, 3.2], "C left in broken ligands by its first dose": [5.1, 13, 15, 16, 16, 16, 16], "at_175_°C_where_the_cycles_give_no_growth": {"left_on_each_nm2": {"CCHCHC*": 2.0, "CCHCHCHC*": 1.2, "CHCHC*": 0.56}}}, "RPBE": {"outcomes": {"50 to 650 °C": "no growth of Rh"}, "°C": [100, 150, 200, 250, 300, 350, 400], "Rh in a cycle": [0, 0, 0, 0, 0, 0, 0], "Rh from the precursor alone, with no sink for its carbon": [0, 0, 0, 0, 0, 0, 0], "Rh from the precursor alone, if its residues can form solids, and its carbon graphite, with no barrier": [0, 0, 0, 0, 0, 0, 0], "C left in broken ligands by its first dose": [0, 0, 0, 0, 0, 0, 0], "at_400_°C_where_the_cycles_give_no_growth": {"left_on_each_nm2": {}, "most_limiting_step": "Rh(C2H4)2(Cp)* → Rh(C2H4)2* + (Cp)*, in the dose and purge of Rh(C2H4)2Cp. Its barrier on the bare face is 0.46 eV. Made ten times faster both ways, it raises the growth a few cycles later from 8.6e-05 to 0.00072, the most of 19 tried that pile up no residue. Over the last 20 of 200 more cycles the mean growth is 0.00072 with that haste, and 8.6e-05 without."}}, "rev-vdW-DF2, if every adsorbate crowds every other": {"50 °C": "no growth of Rh, with solid C favoured", "75 to 150 °C": "self-limited growth, with solid C favoured", "175 to 250 °C": "no growth of Rh, with solid C favoured", "275 to 300 °C": "self-limited growth, with solid C favoured", "325 to 650 °C": "self-limited growth"}}, "one_simulated_cycle": {"about": "Cycle 3 of rev-vdW-DF2's simulation at 350 °C, on each nm². Only the largest amounts are given.", "doses": [{"dose": "Rh(C2H4)2Cp", "gases_given_off_less_taken_up": {"H2(g)": 5.8, "Rh(C2H4)2Cp(g)": -2.2, "C2H4(g)": 1.9}, "left_after_its_purge": {"CCHCHCHC*": 2.0, "CCHCHC*": 1.4}}, {"dose": "H2", "gases_given_off_less_taken_up": {"H2(g)": -26, "CH4(g)": 15, "C2H4(g)": 0.29, "CpH(g)": 0.021}, "left_after_its_purge": {}}]}, "simulated_window_up_to_400_°C": {"rev-vdW-DF2": "300 to 400 °C", "r²SCAN+rVV10": "200 to 400 °C", "optB88-vdW": "300 to 400 °C", "RPBE": "none", "agreement": "The functionals disagree on whether there is one.", "rev-vdW-DF2, if every adsorbate crowds every other": "325 to 400 °C", "what the precursor's own deposition leaves of each window if its carbon can also become graphite with no barrier": {"rev-vdW-DF2": "300 to 350 °C", "r²SCAN+rVV10": "200 to 375 °C", "optB88-vdW": "300 to 350 °C"}, "caveat": "Within rev-vdW-DF2's window, a long dose of the precursor by itself favours solid C. It might go on decomposing on that solid, which the model can't show, so a real window may end far lower.", "solids_within_a_cycle": "At 350 °C rev-vdW-DF2 favours solid C after Rh(C2H4)2Cp, by 0.92 eV an atom. The model keeps such atoms on top, for another dose to remove, so a real film may be less pure, or that solid.", "self-limited growth, without the window's other conditions": {"rev-vdW-DF2": "225 to 400 °C", "r²SCAN+rVV10": "200 to 400 °C", "optB88-vdW": "200 to 400 °C", "RPBE": "none"}}}